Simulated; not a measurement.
{"formula": "Li2WO3(TeO3)", "space_group": "P2_1/c", "property": "relaxed structure and ground state", "method": {"name": "PBE", "program": "dft", "in_general": "The crystal is relaxed with density functional theory in a plane-wave PAW code, using PBE, a GGA functional, with spin. DFT starts from a learned potential's guess (PET-MAD or PET-OMat) where that lies near the starting structure, and from the starting structure too where the guess goes far. A few collinear magnetic orders are tried wherever a moment survives, and the relaxation keeps the starting symmetry unless such an order lowers it. All this is at 0 K, for perfectly ordered crystals, without zero-point energy, spin–orbit coupling, a Hubbard U or long-range dispersion forces."}, "values": {"volume_Å3_per_atom": 12.72, "density_g_per_cm3": 5.5, "formation_energy_eV_per_atom": -1.877, "band_gap_eV": 3.54, "least_direct_gap_eV": 3.56, "magnetic_order": "none"}, "structure": {"cell": {"a": 5.43, "b": 13.284, "c": 8.609, "beta": 125}, "sites": [["Li", "4e", 0.0442, 0.0628, 0.2422], ["Li", "4e", 0.2676, 0.1422, 0.0244], ["W", "4e", 0.4764, 0.0946, 0.7562], ["Te", "4e", 0.1771, 0.7082, 0.9274], ["O", "4e", 0.1567, 0.0593, 0.7601], ["O", "4e", 0.1899, 0.6935, 0.7037], ["O", "4e", 0.2295, 0.2496, 0.696], ["O", "4e", 0.308, 0.0182, 0.1635], ["O", "4e", 0.3178, 0.0945, 0.5097], ["O", "4e", 0.3249, 0.6541, 0.4624]], "relaxed_in": "PBE", "starting_structure": "a measured one from the Crystallography Open Database", "before_relaxation": {"space_group": "P2_1/c", "cell": {"a": 5.395, "b": 12.944, "c": 8.527, "beta": 124.87}, "sites": [["Li", "4e", 0.043, 0.068, 0.2361], ["Li", "4e", 0.265, 0.146, 0.0212], ["W", "4e", 0.4721, 0.0929, 0.7549], ["Te", "4e", 0.1828, 0.7042, 0.9321], ["O", "4e", 0.1566, 0.0557, 0.7604], ["O", "4e", 0.1961, 0.6929, 0.7114], ["O", "4e", 0.2197, 0.2482, 0.6932], ["O", "4e", 0.3086, 0.0201, 0.1636], ["O", "4e", 0.3123, 0.0929, 0.5081], ["O", "4e", 0.331, 0.6574, 0.4691]]}}, "measured": ["Measured at 293 K: a = 5.395 Å, b = 12.944 Å, c = 8.527 Å and β = 124.87° (Nguyen and Halasyamani, Inorganic Chemistry, 2012; COD 4330276). The relaxed volume is 4.1% larger. In the measured cell, the relaxed fractional coordinates put every atom within 0.09 Å of its measured place."], "notes_on_the_results": {"notes": ["Relaxed Li₂WO₃(TeO₃): space group P2_1/c, 40 atoms in the primitive cell, 12.72 Å³ per atom, 5.50 g/cm³", "Neighbours: Li1 has 5 O (4 at 1.94 to 2.13 and 1 at 2.80 Å) [1 more O at 3.06 Å]. Li2 has 5 O at 1.97 to 2.28 Å. W has 6 O (3 at 1.77 to 1.82 and 3 at 2.10 to 2.35 Å) [WO₆ octahedron, uneven bonds, angles 76 to 103°]. Te has 3 O (1 at 1.90, 1 at 1.95 and 1 at 1.98 Å) [TeO₃ trigonal pyramid]. O1 has 1 W at 1.82 Å and 2 Li at 1.95 and 2.28 Å. O2 has 1 Te at 1.98 Å, 1 W at 2.10 Å and 1 Li at 2.21 Å. O3 has 1 Te at 1.90 Å, 2 Li at 2.15 and 2.80 Å and 1 W at 2.35 Å. O4 has 1 W at 1.78 Å and 2 Li at 1.97 and 1.99 Å. O5 has 1 W at 1.77 Å and 1 Li at 1.94 Å. O6 has 1 Te at 1.95 Å, 2 Li at 2.13 and 2.16 Å and 1 W at 2.16 Å. The shortest Li–Li distance is 2.95 Å and Li–W 3.17 Å.", "Formation energy: −1.877 eV per atom, from bcc Li (space group Im-3m), bcc W (space group Im-3m), trigonal Te (space group P3_121) and O₂ molecules.", "Magnetism: no moments survive from a start with parallel spins.", "Band gap (PBE): 3.54 eV, indirect, from Γ to a point near k = (0.02, 0, −0.3). At their nearest, the two edges' k-points lie 0.25 Å⁻¹ apart. The least direct gap is 3.56 eV, at Γ. Here k is in the reciprocal axes of the conventional cell."]}, "run_times": {"this_calculation": ["The learned potential PET-MAD, first guess at the structure, which DFT may not use (40 atoms): 13 s on 4 vCPUs (Intel Xeon).", "PBE single point (40 atoms, 20 k-points, spin-polarised): 55 s on 4 vCPUs (Intel Xeon).", "PBE single point (40 atoms, 80 k-points): 12 s on 16 vCPUs (AMD EPYC).", "PBE relaxation (40 atoms, 20 k-points, 10 steps): 14 s on 16 vCPUs (AMD EPYC).", "PBE single point with band energies, 2 runs (40 atoms, 20 k-points): 9 s (bands at 15 k-points) and 68 s (bands at 79 k-points) on 16 vCPUs.", "PBE single point with band energies (40 atoms, 20 k-points, bands at 10 k-points): 26 s on 4 vCPUs (Intel Xeon).", "Together these used 34 vCPU-minutes."]}}